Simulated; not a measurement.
{"formula": "CuH", "space_group": "P6_3mc", "property": "relaxed structure and ground state", "method": {"name": "revPBE+D3", "program": "dft", "in_general": "The crystal is relaxed with density functional theory in a plane-wave PAW code, using revPBE+D3, with spin. That is revPBE, a GGA functional, with the D3(BJ) correction for dispersion forces. DFT starts from a learned potential's guess (PET-MAD or PET-OMat) where that lies near the starting structure, and from the starting structure too where the guess goes far. A few collinear magnetic orders are tried wherever a moment survives, and the relaxation keeps the starting symmetry unless such an order lowers it. All this is at 0 K, for perfectly ordered crystals, without zero-point energy, spin–orbit coupling or a Hubbard U."}, "values": {"volume_Å3_per_atom": 7.44, "density_g_per_cm3": 7.2, "formation_energy_eV_per_atom": 0.165, "band_gap_eV": 0.63, "least_direct_gap_eV": 1.42, "magnetic_order": "none"}, "structure": {"cell": {"a": 2.777, "c": 4.455}, "sites": [["Cu", "2b", "1/3", "2/3", 0], ["H", "2b", "1/3", "2/3", 0.3803]], "relaxed_in": "revPBE+D3", "starting_structure": "a measured one from the Crystallography Open Database", "before_relaxation": {"space_group": "P6_3mc", "cell": {"a": 2.893, "c": 4.614}, "sites": [["Cu", "2b", "1/3", "2/3", 0], ["H", "2b", "1/3", "2/3", 0.385]]}}, "measured": ["Measured at an unlisted temperature: a = 2.893 Å and c = 4.614 Å (Wyckoff, Crystal Structures, volume 1, 1963; COD 9008866). The relaxed volume is 11.0% smaller. In the measured cell, the relaxed fractional coordinates put every atom within 0.02 Å of its measured place."], "notes_on_the_results": {"notes": ["Relaxed CuH: space group P6_3mc, 4 atoms in the primitive cell, 7.44 Å³ per atom, 7.20 g/cm³", "Neighbours: Cu has 4 H at 1.69 Å and 12 Cu (6 at 2.74 and 6 at 2.78 Å) [CuH₄ tetrahedron]. H has 4 Cu at 1.69 Å.", "Formation energy: 0.165 eV per atom, from fcc Cu (space group Fm-3m) and H₂ molecules.", "Magnetism: no moments survive from a start with parallel spins.", "Band gap (revPBE+D3): 0.63 eV, indirect, from a point near k = (0.24, 0.24, 0) to Γ. The least direct gap is 1.42 eV, at K. Here k is in the reciprocal axes of the conventional cell."]}, "run_times": {"this_calculation": ["revPBE+D3 single point, 3 runs (4 atoms): from 2 s (1,521 k-points) to 3 s (1,960 k-points) on 4 vCPUs (AMD EPYC), summing to 8 s.", "revPBE+D3 relaxation (4 atoms, 726 k-points, 7 steps): 3 s on 4 vCPUs (AMD EPYC).", "revPBE+D3 single point with band energies, 3 runs (4 atoms, 847 k-points): from 2 s (bands at 14 k-points) to 4 s (bands at 301 k-points) on 4 vCPUs (AMD EPYC), summing to 9 s.", "s-dftd3, D3 dispersion energies at several volumes (4 atoms): 1 s on 4 vCPUs (AMD EPYC).", "Together these used 84 vCPU-seconds."]}}